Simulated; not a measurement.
{"formula": "Si2ON2", "space_group": "Cmc2_1", "property": "spontaneous polarisation and its reversal", "method": {"name": "r²SCAN, by the Berry phase along a path from a relaxed non-polar structure, at 0 K", "program": "The DFT code, with our own scripts for that structure, the path, the branch and the barrier", "known_error": "No measurement tests this route's polarisation, but those of 22 ferroelectric phases were typically 28% from the measured ones in our tests."}, "notes": ["The polarisation by this route is the change from the reference, a non-polar structure halfway to the reversed crystal, on the one branch that the Berry phase follows over 7 points of a path from there to the crystal, which are interpolated and not relaxed. It is the charge that this route carries, and one that moves other atoms, or turns whole molecules, can give another size or the opposite sign.", "The reference was relaxed with its symmetry held, and is given with its own axes, origin and order of sites.", "The reference is the top of the path. Another route could be easier.", "The ideal field comes from the path's steepest slope of the energy against the polarisation, with the whole crystal turning over at once. Real crystals switch at far lower fields, by moving the walls between domains, if they don't break down first.", "The remaining notes are on the crystal's structure and ground state.", "The gap in r²SCAN is typically 20 to 30% too narrow, by our tests."], "caution": "Some of these results are doubtful; see the notes after them.", "structure": {"cell": {"a": 8.885, "b": 5.502, "c": 4.856}, "sites": [["Si", "8b", 0.1768, 0.1506, 0], ["O", "4a", 0, 0.2108, 0.0513], ["N", "8b", 0.2183, 0.1241, 0.6552]], "relaxed_in": "r²SCAN", "starting_structure": "a measured one from the Crystallography Open Database"}, "values": {"spontaneous_polarisation_μC_per_cm2": null, "switching_barrier_upper_bound_meV_per_atom": 359, "polar_well_depth_upper_bound_meV_per_atom": null, "ideal_switching_field_upper_bound_MV_per_cm": 91.6, "polarisation_by_this_route_μC_per_cm2": 134, "its_components_along_the_axes_μC_per_cm2": {"c": -134}, "quanta_between_branches_μC_per_cm2": {"c": 65.6}, "shifts_along_the_polarisation_Å": {"Si": 0.25, "O": 0.0, "N": -0.5}, "reference_band_gap_eV": 4.85, "reference_energy_above_the_crystal_meV_per_atom": 359, "reference_structure": {"space_group": "Cmcm", "cell": {"a": 9.469, "b": 5.671, "c": 3.827}, "sites": [["Si", "8g", 0.1636, 0.1694, 0.25], ["O", "4c", 0, 0.2551, 0.25], ["N", "8g", 0.1914, 0.8608, 0.25]]}}, "ground_state": {"method": "r²SCAN", "program": "dft", "energy_above_hull_meV_per_atom": 0, "magnetic_order": "none"}, "notes_on_the_results": {"notes": ["The polarisation is given as this route's and not as the crystal's, since a path with a barrier of over 300 meV per atom doesn't show that a field could reverse the crystal.", "The shifts of the crystal's sites run from the reference to the crystal, and are measured from the mean of the O atoms. The largest shift in any direction is 0.56 Å, of N.", "The path has a gap at every point that was calculated.", "Another reference, in space group Cmce, lies 350 meV per atom above the crystal. Its unrelaxed path's barrier is 363 meV per atom. By that route the polarisation would be 62.3 μC/cm² along +c, since other atoms end in other places, and so more or less charge is carried across the crystal.", "Of three possible references that were found, DFT was given only the two that a learned potential, PET-OMat, chose after relaxing each itself. No value here is the potential's.", "The reference lies so high that it says little of how firmly the crystal is polar, and no depth is given for the polar well."]}, "run_times": {"this_property": ["The learned potential PET-OMat, screening of polarisation-switching paths (10 atoms, 3 paths): 17 s on 4 vCPUs (AMD EPYC).", "r²SCAN relaxation, 4 runs (10 atoms): from 5 s (96 k-points, 3 steps) to 42 s (72 k-points, 17 steps) on 4 vCPUs (AMD EPYC), summing to 78 s.", "r²SCAN relaxation (10 atoms, 360 k-points, 2 steps): 5 s on 16 vCPUs (Intel Xeon).", "r²SCAN single point (10 atoms, 360 k-points): 9 s on 4 vCPUs (AMD EPYC).", "r²SCAN single point with band energies, 4 runs (10 atoms): from 2 s (96 k-points, bands at 4 k-points) to 7 s (96 k-points, bands at 114 k-points) on 4 vCPUs (AMD EPYC), summing to 16 s.", "r²SCAN single point with Berry-phase polarisation, 14 runs (10 atoms): from 9 s (5×5×5 k-mesh) to 16 s (175 k-points) on 4 vCPUs, summing to 2.8 min.", "Together these used 21 vCPU-minutes."]}}